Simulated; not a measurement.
{"step": "(Cp)* + O* → cyclo[CCHCHCHCH]* + OH*", "abbreviations": {"Cp": "cyclopentadienyl, C5H5"}, "face": "Ni(111)", "about": "Part of a network of reactions for the thermal atomic layer deposition of Ni on itself. The slab was cut from the crystal at rev-vdW-DF2's lattice (a = 3.497 Å), and is 6.1 Å thick, with its lowest 50% of atoms held. It's a magnet in rev-vdW-DF2, with up to 0.7 μB on an atom, and the learned potentials that proposed its structures take no spin. In rev-vdW-DF2's tests of this slab with Cl, CO and an adatom, a finer k-mesh than the energies' moved an energy of adsorption by up to 0.01 eV (0.8%), a wider cell (where the site was the same) by 0.007 eV (0.4%), and more held layers by 0.01 eV (0.6%), where the percentages are of those energies' mean size. r²SCAN+rVV10 makes the clean slab a stronger magnet than rev-vdW-DF2 does (0.81 μB an atom against 0.65), and can stand apart on it: counted from CH₄ and H₂, it puts a C atom 0.48 eV higher, against at most 0.13 on the pure metals without spin.", "method": "Plane-wave PAW DFT in our DFT code. rev-vdW-DF2 made the structures and vibrations, from starts that learned potentials proposed, and r²SCAN+rVV10, optB88-vdW and RPBE are single points on those structures. optB88-vdW is close kin to rev-vdW-DF2, so their agreement shows little, and RPBE has no dispersion, so it binds large fragments too weakly. A star marks what is adsorbed. Each fragment is alone in its cell on a clean face, where a film that grows is crowded and rough. Energies are electronic, with no zero-point energy unless they say so. The slab is Ni64, with its lowest 32 atoms held, in a cell of 0.85 nm² by 22.5 Å, with a dipole correction. Its k-mesh is 2×2 shifted for structures and 3×3 shifted for energies, which are extrapolated from a Gaussian smearing of 0.2 eV. Each energy had a search for lower electronic states. rev-vdW-DF2's also tested for a magnet, and the other methods have spin only where it found one. Wavenumbers are with the slab held still, so by the reduced mass the stretch of a bond to one of its atoms is too low, by up to about half where that atom is much the lighter. Reactants and products are each at their lowest found, and apart, from runs that aren't among those timed here. Atoms count as bonded within 1.22 times the sum of their covalent radii plus 0.1 Å, and hollows of different stacking aren't told apart.", "search": "The learned potential PET-MAD began 18 scans and 40 guesses with the bonds half made, and refined the lowest, which it also tried at 24 other places. Another learned potential climbed from 32 copies of the lowest tops. DFT tried 1 of the lowest paths, and a lower one may exist. Moves between sites and conformers are taken to be faster than the step. One calculator jumped between all these structures, which is the likely cause of any warning on its trajectory's energy.", "known_errors": ["Against 15 barriers of small molecules on Ru, Rh, Ir and NiAl, derived from measurements (three are those of functionals that match molecular beams, one of them RPBE), the mean absolute error was 0.41 eV (46% of the mean size) in rev-vdW-DF2, 0.50 (55%) in r²SCAN+rVV10, 0.35 (39%) in optB88-vdW and 0.16 (18%) in RPBE. On average rev-vdW-DF2 put the 7 from the gas 0.56 eV (77%) too low, the 5 splittings on the surface 0.29 eV (31%) too low and the 3 recombinations 0.28 eV (22%) too high. In rev-vdW-DF2, 29 differences between them of over 0.2 eV (0.87 on average) were 58% off, and 86% had the right sign. So rev-vdW-DF2 missed our pass mark (0.2 eV and 25%, with differences under 50% off and 85% right in sign). RPBE met it. Trends between faces are barely tested. No measured case had a halogen, a precursor or a large ligand, or was on Mo or a silicide.", "A random 162 steps were searched again on PET-MAD alone, about three times as hard and from another seed. In rev-vdW-DF2 its top was over 0.1 eV lower (about 14% of a typical barrier) in 24, and that much higher in 11. Only 10 of the lower ones were converged saddles that lead to the products, and those were at most 0.5 eV lower.", "As a test of the program alone, VASP made r²SCAN+rVV10 single points on the same structures for 1099 steps of smaller fragments without spin. Its barriers differed from our DFT code's by a mean 0.004 eV (0.6% of their mean size), and by at most 0.03."], "outcome": "The top is a saddle that was converged on DFT's forces, with a negative curvature along its mode. DFT relaxations from its two sides gave the structures before and after it. Those could stop at 0.05 eV/Å, so either may be a shelf and no true minimum.", "top_above_the_reactants_eV": {"rev-vdW-DF2": 1.54, "r²SCAN+rVV10": 1.34, "optB88-vdW": 1.58, "RPBE": 1.59, "range": "0.25 eV, 17% of their mean size (0.24 eV without RPBE)"}, "reaction_energy_eV": {"rev-vdW-DF2": 0.9, "r²SCAN+rVV10": 0.72, "optB88-vdW": 0.9, "RPBE": 0.92, "range": "0.20 eV, 23% of their mean size (0.18 eV without RPBE)", "signs": "agree"}, "rates": {"about": "By transition-state theory, at kT/h over the highest in free energy of the top and the two sides, with no tunnelling, diffusion or count of equivalent paths. Where two fragments meet, a constant is per site, and is to be multiplied by both coverages. The adsorbate's atoms vibrate harmonically on a rigid slab, with imaginary modes and those under 50 cm⁻¹ raised to that, which understates the entropy of what is loosely bound.", "°C": [200, 300, 400], "forward": {"rev-vdW-DF2_zero_point_change_to_the_top_eV": -0.16, "rev-vdW-DF2_prefactor_over_the_top_at_300_°C_per_s": "6.2e+12", "log10_rate_constant_per_s": {"rev-vdW-DF2": [-1.9, 0.7, 2.5], "r²SCAN+rVV10": [0.2, 2.4, 4.0], "optB88-vdW": [-2.4, 0.3, 2.2], "RPBE": [-2.5, 0.2, 2.2], "range": [2.7, 2.2, 1.8], "range_without_RPBE": [2.6, 2.1, 1.8]}}, "backward": {"rev-vdW-DF2_zero_point_change_to_the_top_eV": -0.12, "rev-vdW-DF2_prefactor_over_the_top_at_300_°C_per_s": "5.3e+12", "log10_rate_constant_per_s": {"rev-vdW-DF2": [7.1, 8.1, 8.8], "r²SCAN+rVV10": [7.3, 8.3, 8.9], "optB88-vdW": [6.7, 7.8, 8.5], "RPBE": [6.8, 7.8, 8.6], "range": [0.6, 0.5, 0.4], "range_without_RPBE": [0.6, 0.5, 0.4]}}}, "in_rev-vdW-DF2": {"apart": {"(Cp)*": "C to 1 Ni (×5)", "O*": "O to 3 Ni", "cyclo[CCHCHCHCH]*": "C to 3 Ni; C to 1 Ni (×4)", "OH*": "O to 3 Ni"}, "along_the_path": {"before": {"eV_against_the_top_on_the_structures_mesh": -1.57, "parting_C5–H6_Å": 1.09, "forming_H6–O11_Å": 2.94, "bonded": "C to 1 Ni (×5); O to 3 Ni"}, "top": {"eV_against_the_top_on_the_structures_mesh": 0.0, "parting_C5–H6_Å": 1.52, "forming_H6–O11_Å": 1.18, "bonded": "C to 1 Ni (×4); C to 3 Ni; O to 3 Ni"}, "after": {"eV_against_the_top_on_the_structures_mesh": -0.43, "parting_C5–H6_Å": 2.56, "forming_H6–O11_Å": 0.98, "bonded": "C to 1 Ni (×4); C to 3 Ni; O to 2 Ni"}}, "at_the_top": {"bonds_to_the_slab_Å": {"C1–Ni(s)": [2.1], "C3–Ni(s)": [1.97], "C5–Ni(s)": [2.12, 2.26, 2.35], "C7–Ni(s)": [1.98], "C9–Ni(s)": [2.19], "O11–Ni(s)": [1.89, 1.9, 2.14]}, "own_bonds_Å": {"C1–C3": 1.47, "C3–C5": 1.47, "C5–C7": 1.46, "C1–C9": 1.43, "C7–C9": 1.46, "H6–O11": 1.18}, "bader_charge_e": -1.1, "bader_charges_e": {"C1": -0.12, "C3": -0.13, "C5": -0.35, "C7": -0.12, "C9": -0.12, "O11": -0.99}, "work_function_eV": {"clean": 5.33, "with_it": 4.62}, "d_band_centre_of_the_bonded_atoms_when_clean_eV": -1.46, "moment_of_the_cell_μB": {"clean": 41.45, "with_it": 40.83}, "largest_move_of_a_slab_atom_Å": 0.23, "wavenumbers_cm-1": "1315i 76 120 149 247 311 318 353 394 457 581 590 719 742 761 767 785 851 940 949 991 1025 1078 1167 1219 1231 1295 1337 1361 3049 3057 3086 3098", "structure_Å": "C1 0.00 0.00 2.15; H2 0.98 0.06 2.62; C3 -0.88 1.16 1.94; H4 -0.63 2.15 2.33; C5 -2.25 0.68 1.74; H6 -3.13 1.93 1.83; C7 -2.21 -0.76 1.96; H8 -3.05 -1.34 2.36; C9 -0.82 -1.18 2.14; H10 -0.52 -2.14 2.56; O11 -3.47 2.97 1.39; Ni(s) 0.20 -0.84 0.23; Ni(s) -1.00 1.33 -0.02; Ni(s) -2.30 -0.89 0.00; Ni(s) -3.52 1.24 0.13; Ni(s) -4.79 3.45 0.11; Ni(s) -2.25 3.52 0.06"}}, "run_times": ["a search for a fragment's poses with the learned potential PET-MAD (74 atoms): 785 s on 16 vCPUs (Intel Xeon).", "a search for a step's saddles with the learned potential PET-MAD (75 atoms): 1,699 s on 16 vCPUs (Intel Xeon).", "rev-vdW-DF2 search for a saddle and its ends in our DFT code, with the learned potential PET-MAD choosing the steps (75 atoms): 2,270 s on 16 vCPUs (Intel Xeon).", "rev-vdW-DF2 relaxation of a slab in our DFT code (64 atoms): 78 s on 16 vCPUs (AMD EPYC).", "rev-vdW-DF2 single point on a slab in our DFT code, with a search for lower electronic states, 3 runs (64 to 75 atoms): 145 to 563 s each on 16 vCPUs (AMD EPYC, Intel Xeon).", "r²SCAN+rVV10 single point on a slab in our DFT code, with a search for lower electronic states, 2 runs (64 to 75 atoms): 443 to 550 s each on 16 vCPUs (AMD EPYC, Intel Xeon).", "optB88-vdW single point on a slab in our DFT code, with a search for lower electronic states, 2 runs (64 to 75 atoms): 158 to 497 s each on 16 vCPUs (AMD EPYC, Intel Xeon).", "RPBE single point on a slab in our DFT code, with a search for lower electronic states, 2 runs (64 to 75 atoms): 183 to 316 s each on 16 vCPUs (AMD EPYC, Intel Xeon).", "searches for saddles and their ends with a learned potential, and not DFT (75 atoms): 17 s on one shared H100.", "rev-vdW-DF2 force constants of an adsorbate by finite differences in our DFT code, 2 runs (75 atoms): 757 to 1,799 s each on 16 vCPUs (AMD EPYC, Intel Xeon)."]}